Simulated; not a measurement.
{"formula": "Ca3Au2Al9", "space_group": "Immm", "property": "plasma frequency and Fermi velocity", "method": {"name": "r²SCAN", "program": "The DFT code and BoltzTraP2 26.3.1", "known_error": "In our tests on 28 metals, its plasma frequencies missed the measured ones by 13% in the median and were mostly too high, most of all in the magnets Fe and FeSn, at 1.7 and 2.6 times the measured."}, "notes": ["BoltzTraP2 interpolated the bands from 901 irreducible k-points. The sums over the Fermi surface are at 300 K, without spin–orbit coupling. The plasma frequency is Drude's, unscreened. All electrons are taken to have one mean free path λ, which isn't calculated. Correlations that make electrons heavier are left out."], "values": {"plasma_frequency_eV": 4.26, "rms_fermi_velocity_1e5_m_per_s": 6.59, "resistivity_times_mean_free_path_1e-16_ohm_m2": 18.8, "lowest_plasma_frequency_eV": 3.52, "highest_plasma_frequency_eV": 4.75, "resistivity_times_mean_free_path_along_best_axis_1e-16_ohm_m2": 15.4, "resistivity_times_mean_free_path_along_worst_axis_1e-16_ohm_m2": 25.8}, "structure": {"cell": {"a": 4.347, "b": 10.173, "c": 12.567}, "sites": [["Ca", "2a", 0, 0, 0], ["Ca", "4i", 0, 0, 0.3086], ["Au", "4h", 0, 0.2111, 0.5], ["Al", "2d", 0.5, 0, 0.5], ["Al", "8l", 0, 0.2821, 0.1312], ["Al", "8l", 0, 0.3688, 0.3372]], "relaxed_in": "r²SCAN", "starting_structure": "a calculated one from the Alexandria database"}, "ground_state": {"method": "r²SCAN", "program": "dft", "energy_above_hull_meV_per_atom": 66, "magnetic_order": "none"}, "notes_on_the_results": {"notes": ["The plasma frequency is 4.75 eV along a, 4.41 along b and 3.52 along c, with a root mean square of 4.26. On their own k-mesh, these sums have 0.32 states per eV and atom at the Fermi level.", "The resistivity times λ is 15.4 × 10⁻¹⁶ Ω m² along a, 17.8 along b and 25.8 along c, with a harmonic mean of 18.8."]}, "run_times": {"this_property": ["r²SCAN single point with band energies, 7 runs (14 atoms, 160 k-points): from 9 s (bands at 350 k-points) to 35 s (bands at 901 k-points) on 16 vCPUs, summing to 1.9 min.", "BoltzTraP2, band interpolation and Boltzmann transport, 4 runs (14 atoms, 7 bands): from 4 s (54 irreducible k-points) to 8 s (901 irreducible k-points) on 4 vCPUs (AMD EPYC), summing to 22 s.", "Together these used 31 vCPU-minutes."]}}